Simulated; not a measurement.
{"step": "SiCl2OCH(CH3)2* → SiClOCH(CH3)2* + Cl*", "face": "C54-TiSi₂(111)", "about": "Part of a network of reactions for the thermal atomic layer deposition of TiSi2 on itself. The slab was cut from the crystal at rev-vdW-DF2's lattice (a = 4.805, b = 8.267, c = 8.541 Å), and is 6.9 Å thick, with its lowest 42% of atoms held and Si outermost. In rev-vdW-DF2 it had the lowest surface energy of 26 endings of 9 low-index faces that aren't polar, each in its smallest cell, at chemical potentials midway between those of the film's equilibria with its two neighbouring solids. In rev-vdW-DF2's tests of this slab with Cl, CO and an adatom, a finer k-mesh than the energies' moved an energy of adsorption by up to 0.01 eV (1.1%), a wider cell (where the site was the same) by 0.006 eV (0.5%), and more held layers by 0.04 eV (3.5%), where the percentages are of those energies' mean size. The film is taken to be this form of the crystal, though it may grow in another, or be amorphous.", "method": "Plane-wave PAW DFT in our DFT code. rev-vdW-DF2 made the structures and vibrations, from starts that learned potentials proposed, and r²SCAN+rVV10, optB88-vdW and RPBE are single points on those structures. optB88-vdW is close kin to rev-vdW-DF2, so their agreement shows little, and RPBE has no dispersion, so it binds large fragments too weakly. A star marks what is adsorbed. Each fragment is alone in its cell on a clean face, where a film that grows is crowded and rough. Energies are electronic, with no zero-point energy unless they say so. The slab is Ti24Si48, with its lowest 30 atoms held, in a cell of 1.36 nm² by 25 Å, with a dipole correction. Its k-mesh is 2×2 shifted for structures and 3×3 for energies, which are extrapolated from a Gaussian smearing of 0.2 eV. Each energy had a search for lower electronic states. rev-vdW-DF2's also tested for a magnet, and the other methods have spin only where it found one. Wavenumbers are with the slab held still, so by the reduced mass the stretch of a bond to one of its atoms is too low, by up to about half where that atom is much the lighter. Reactants and products are each at their lowest found, and apart, from runs that aren't among those timed here. Atoms count as bonded within 1.22 times the sum of their covalent radii plus 0.1 Å, and hollows of different stacking aren't told apart.", "search": "The learned potential PET-MAD began 18 scans and 40 guesses with the bonds half made, and refined the lowest, which it also tried at 24 other places. Another learned potential climbed from 32 copies of the lowest tops. DFT tried 4 of the lowest paths, and a lower one may exist. Moves between sites and conformers are taken to be faster than the step. One calculator jumped between all these structures, which is the likely cause of any warning on its trajectory's energy.", "known_errors": ["Against 15 barriers of small molecules on Ru, Rh, Ir and NiAl, derived from measurements (three are those of functionals that match molecular beams, one of them RPBE), the mean absolute error was 0.41 eV (46% of the mean size) in rev-vdW-DF2, 0.50 (55%) in r²SCAN+rVV10, 0.35 (39%) in optB88-vdW and 0.16 (18%) in RPBE. On average rev-vdW-DF2 put the 7 from the gas 0.56 eV (77%) too low, the 5 splittings on the surface 0.29 eV (31%) too low and the 3 recombinations 0.28 eV (22%) too high. In rev-vdW-DF2, 29 differences between them of over 0.2 eV (0.87 on average) were 58% off, and 86% had the right sign. So rev-vdW-DF2 missed our pass mark (0.2 eV and 25%, with differences under 50% off and 85% right in sign). RPBE met it. Trends between faces are barely tested. No measured case had a halogen, a precursor or a large ligand, or was on Mo or a silicide.", "A random 162 steps were searched again on PET-MAD alone, about three times as hard and from another seed. In rev-vdW-DF2 its top was over 0.1 eV lower (about 14% of a typical barrier) in 24, and that much higher in 11. Only 10 of the lower ones were converged saddles that lead to the products, and those were at most 0.5 eV lower.", "As a test of the program alone, VASP made r²SCAN+rVV10 single points on the same structures for 1099 steps of smaller fragments without spin. Its barriers differed from our DFT code's by a mean 0.004 eV (0.6% of their mean size), and by at most 0.03."], "outcome": "The top is a saddle that was converged on DFT's forces, with a negative curvature along its mode. DFT relaxations from its two sides gave the structures before and after it. Those could stop at 0.05 eV/Å, so either may be a shelf and no true minimum.", "top_above_the_reactants_eV": {"rev-vdW-DF2": 0.39, "r²SCAN+rVV10": 0.45, "optB88-vdW": 0.39, "RPBE": 0.38, "range": "0.07 eV, 17% of their mean size (0.06 eV without RPBE)"}, "reaction_energy_eV": {"rev-vdW-DF2": 0.33, "r²SCAN+rVV10": 0.35, "optB88-vdW": 0.38, "RPBE": 0.18, "range": "0.20 eV, 65% of their mean size (0.05 eV without RPBE)", "signs": "agree"}, "rates": {"about": "By transition-state theory, at kT/h over the highest in free energy of the top and the two sides, with no tunnelling, diffusion or count of equivalent paths. Where two fragments meet, a constant is per site, and is to be multiplied by both coverages. The adsorbate's atoms vibrate harmonically on a rigid slab, with imaginary modes and those under 50 cm⁻¹ raised to that, which understates the entropy of what is loosely bound.", "°C": [200, 300, 400], "forward": {"rev-vdW-DF2_zero_point_change_to_the_top_eV": -0.02, "rev-vdW-DF2_prefactor_over_the_top_at_300_°C_per_s": "5.0e+12", "log10_rate_constant_per_s": {"rev-vdW-DF2": [8.7, 9.4, 9.9], "r²SCAN+rVV10": [8.1, 8.9, 9.5], "optB88-vdW": [8.7, 9.4, 9.9], "RPBE": [8.8, 9.5, 10.0], "range": [0.7, 0.6, 0.5], "range_without_RPBE": [0.6, 0.5, 0.4]}}, "backward": {"rev-vdW-DF2_zero_point_change_to_the_top_eV": -0.01, "rev-vdW-DF2_prefactor_over_the_top_at_300_°C_per_s": "1.0e+12", "log10_rate_constant_per_s": {"rev-vdW-DF2": [11.4, 11.5, 11.6], "r²SCAN+rVV10": [11.1, 11.2, 11.3], "optB88-vdW": [11.9, 11.9, 12.0], "RPBE": [9.9, 10.3, 10.5], "range": [2.0, 1.6, 1.5], "range_without_RPBE": [0.8, 0.7, 0.7]}}}, "in_rev-vdW-DF2": {"apart": {"SiCl2OCH(CH3)2*": "O to 1 Si; Si to 1 Si and 1 Ti", "SiClOCH(CH3)2*": "Si to 2 Si and 1 Ti", "Cl*": "Cl to 1 Si and 1 Ti"}, "along_the_path": {"before": {"eV_against_the_top_on_the_structures_mesh": -0.04, "parting_Si12–Cl13_Å": 2.24, "bonded": "Si to 1 Si and 1 Ti; Cl to 1 Si"}, "top": {"eV_against_the_top_on_the_structures_mesh": 0.0, "parting_Si12–Cl13_Å": 2.75, "bonded": "Si to 1 Si and 1 Ti; Cl to 1 Si"}, "after": {"eV_against_the_top_on_the_structures_mesh": -0.01, "parting_Si12–Cl13_Å": 3.17, "bonded": "Si to 1 Si and 1 Ti; Cl to 1 Si"}}, "at_the_top": {"bonds_to_the_slab_Å": {"Si12–Ti(s)": [2.52], "Si12–Si(s)": [2.7], "Cl13–Si(s)": [2.23]}, "own_bonds_Å": {"C1–C5": 1.52, "C5–C7": 1.52, "C5–O11": 1.45, "O11–Si12": 1.64, "Si12–Cl14": 2.09}, "bader_charge_e": -0.72, "bader_charges_e": {"C1": 0.03, "C5": 0.47, "C7": 0.03, "O11": -1.33, "Si12": 1.53, "Cl13": -0.7, "Cl14": -0.74}, "work_function_eV": {"clean": 4.68, "with_it": 4.86}, "d_band_centre_of_the_bonded_atoms_when_clean_eV": 1.13, "largest_move_of_a_slab_atom_Å": 0.28, "wavenumbers_cm-1": "47i 45 48 60 74 80 89 115 125 183 188 224 240 265 272 357 418 453 504 703 867 903 917 991 1087 1125 1156 1315 1326 1350 1366 1420 1428 1436 1450 2863 2938 2941 3006 3009 3013 3018", "structure_Å": "C1 0.00 0.00 3.11; H2 0.82 0.50 2.57; H3 0.28 -0.06 4.17; H4 -0.91 0.62 3.01; C5 -0.26 -1.39 2.55; H6 -0.49 -1.31 1.47; C7 -1.39 -2.12 3.25; H8 -1.18 -2.22 4.33; H9 -2.33 -1.56 3.13; H10 -1.53 -3.12 2.82; O11 0.94 -2.19 2.70; Si12 1.99 -2.67 1.53; Cl13 3.71 -0.67 2.31; Cl14 3.01 -4.16 2.58; Ti(s) 1.92 -2.28 -0.95; Si(s) 0.25 -4.02 -0.03; Si(s) 3.26 -0.28 0.17"}}, "run_times": ["a search for a fragment's poses with the learned potential PET-MAD (86 atoms): 1,103 s on 16 vCPUs (Intel Xeon).", "a search for a step's saddles with the learned potential PET-MAD (86 atoms): 633 s on 16 vCPUs (Intel Xeon).", "rev-vdW-DF2 search for a saddle and its ends in our DFT code, with the learned potential PET-MAD choosing the steps, 2 runs (86 atoms): 460 to 593 s each on 16 vCPUs (AMD EPYC).", "rev-vdW-DF2 relaxation of a slab in our DFT code (72 atoms): 25 s on 16 vCPUs (AMD EPYC).", "rev-vdW-DF2 single point on a slab in our DFT code, with a search for lower electronic states, 3 runs (72 to 86 atoms): 14 to 506 s each on 16 vCPUs (AMD EPYC, Intel Xeon).", "r²SCAN+rVV10 single point on a slab in our DFT code, with a search for lower electronic states, 2 runs (72 to 86 atoms): 85 to 196 s each on 16 vCPUs (AMD EPYC).", "optB88-vdW single point on a slab in our DFT code, with a search for lower electronic states, 2 runs (72 to 86 atoms): 27 to 51 s each on 16 vCPUs (AMD EPYC).", "RPBE single point on a slab in our DFT code, with a search for lower electronic states, 2 runs (72 to 86 atoms): 19 to 37 s each on 16 vCPUs (AMD EPYC).", "searches for saddles and their ends with a learned potential, and not DFT (86 atoms): 31 s on one shared H100.", "rev-vdW-DF2 force constants of an adsorbate by finite differences in our DFT code, 3 runs (86 atoms): 434 to 723 s each on 16 vCPUs (AMD EPYC, Intel Xeon)."]}